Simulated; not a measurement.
{"formula": "BaPd3Ag9", "space_group": "C2/m", "property": "relaxed structure and formation energy", "method": {"name": "r²SCAN", "program": "dft", "known_error": "On alloys and other crystals with few anions or none in our tests, it missed measured formation enthalpies by 0.05 eV per atom and volumes by 1.5% on average. Its competing phases and elements may have used any of our builds. Put on one zero, their energies agreed within 0.13 meV per atom in nine of ten, but about one magnetic run in fifty ended in another state."}, "notes": ["A learned potential took the relaxation's first steps, and DFT finished it. No distortion of lower symmetry was looked for, except any that an order of spins or orbitals brings, so the crystal may be unstable against one.", "The hull is built from a list of measured and predicted phases of these elements, in the same method. Most of those were relaxed by a learned potential and then loosely by DFT, which in a few left the potential's cell as it was.", "In our tests the cohesive energies of 22 transition metals missed by 0.4 eV per atom on average, and a compound carries its elements' errors in proportion.", "The states at the Fermi level are averaged over about 0.1 eV.", "A label such as Pd1 counts that element's sites, in the structure's order.", "The formation energy is relative to bcc Ba, fcc Pd (ferromagnetic in r²SCAN, unlike the real metal; the moments lower that metal by about 10 meV per Pd atom) and fcc Ag.", "Our list of phases has no other structure of this formula, so none was compared."], "structure": {"cell": {"a": 5.509, "b": 13.381, "c": 7.17, "beta": 110.89}, "sites": [["Ba", "2a", 0, 0, 0], ["Pd", "2c", 0, 0, 0.5], ["Pd", "4e", 0.25, 0.25, 0], ["Ag", "2d", 0, 0.5, 0.5], ["Ag", "8j", 0.1112, 0.3855, 0.2271], ["Ag", "8j", 0.1558, 0.1782, 0.3502]], "relaxed_in": "r²SCAN", "before_relaxation": {"source": "a calculated one from the Alexandria database", "space_group": "C2/m", "cell": {"a": 5.586, "b": 13.553, "c": 7.268, "beta": 111.71}, "sites": [["Ba", "2a", 0, 0, 0], ["Pd", "2c", 0, 0, 0.5], ["Pd", "4e", 0.25, 0.25, 0], ["Ag", "2d", 0, 0.5, 0.5], ["Ag", "8j", 0.1121, 0.3861, 0.2254], ["Ag", "8j", 0.1605, 0.1775, 0.3497]]}}, "values": {"formation_energy_eV_per_atom": -0.155, "energy_above_hull_meV_per_atom": 29, "cohesive_energy_eV_per_atom": 3.24, "band_gap_eV": 0.0, "states_at_fermi_level_per_eV_per_atom": 0.29, "unenhanced_sommerfeld_coefficient_mJ_per_K2_per_mol_of_atoms": 0.67, "density_g_per_cm3": 9.6, "volume_Å3_per_atom": 18.99, "magnetic_order": "none", "dimensions_of_bonding": 3, "is_polar": false, "nearest_neighbours_Å": {"Ag–Ag": 2.72, "Pd–Ag": 2.72, "Ba–Ag": 3.35}, "neighbours": {"Ba": "14 Ag at 3.35 to 3.66 Å and 6 Pd (2 at 3.59 and 4 at 3.62 Å)", "Pd1": "10 Ag (2 at 2.75, 4 at 2.79 and 4 at 2.87 Å) and 2 Ba at 3.59 Å [icosahedron]", "Pd2": "8 Ag at 2.72 to 2.90 Å, 2 Pd at 2.75 Å and 2 Ba at 3.62 Å [icosahedron]", "Ag1": "8 Ag (4 at 2.72 and 4 at 3.00 Å), 2 Pd at 2.75 Å and 2 Ba at 3.66 Å [icosahedron]", "Ag2": "7 Ag at 2.72 to 3.06 Å, 3 Pd (1 at 2.72, 1 at 2.75 and 1 at 2.79 Å) and 2 Ba at 3.48 and 3.53 Å [distorted icosahedron]", "Ag3": "9 Ag at 2.79 to 3.36 Å, 3 Pd (2 at 2.87 and 1 at 2.90 Å) and 1 Ba at 3.35 Å"}, "lowest_mixture_of_other_formulas": [{"formula": "Ba3Pd5Ag10", "space_group": "Amm2", "share_of_atoms": 0.462, "formation_energy_eV_per_atom": -0.33, "structure_is_from": "our own calculations"}, {"formula": "PdAg5", "space_group": "Cmmm", "share_of_atoms": 0.385, "formation_energy_eV_per_atom": -0.052, "structure_is_from": "Alexandria"}, {"formula": "PdAg3", "space_group": "P4/mmm", "share_of_atoms": 0.154, "formation_energy_eV_per_atom": -0.075, "structure_is_by_analogy": true}], "energy_above_that_mixture_meV_per_atom": 29}, "notes_on_the_results": {"notes": ["The relaxed crystal is itself among the listed phases, one from Alexandria.", "No lower state came from starting with parallel spins."]}, "run_times": {"relaxation_and_ground_state": ["The learned potential PET-MAD, first guess at the structure, which DFT may not use (13 atoms): 11 s on 4 vCPUs (AMD EPYC).", "r²SCAN single point, 2 runs (13 atoms): 17 s (40 k-points, spin-polarised) and 23 s (160 k-points, light settings) on 4 vCPUs (AMD EPYC).", "r²SCAN single point, 3 runs (13 atoms): from 12 s (160 k-points, spin-polarised, light settings) to 20 s (420 k-points) on 16 vCPUs (AMD EPYC), summing to 47 s.", "r²SCAN relaxation, 2 runs (13 atoms): 21 s (192 k-points, 5 steps) and 30 s (420 k-points, 4 steps) on 16 vCPUs (AMD EPYC).", "r²SCAN single point with band energies (13 atoms, 240 k-points, bands at 294 k-points): 29 s on 16 vCPUs (AMD EPYC).", "Together these used 37 vCPU-minutes."]}}